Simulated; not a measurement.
{"material": "amorphous Ge₃₉Sb₁₂Se₂₇S₂₂", "nominal_atomic_percent": {"Ge": 39.0, "S": 22.0, "Sb": 12.0, "Se": 27.0}, "how_its_cells_were_made": "A learned potential (a NEP) cooled 6 melts of about 100 atoms (starting temperature 1200 K) at 0.7 K/ps, under 0.3 GPa, and another, PET-MAD, annealed them. VASP, in r²SCAN+rVV10 without spin, then relaxed each glass's atoms and volume at 0 K. The melts were cooled under a load, which was chosen to bring six trial glasses near their measured densities. So fast a quench leaves more disorder than a real glass has, and the composition may really crystallise or unmix.", "cell": "Number 6 of 6. One cell's values scatter about the glass's.", "atoms_in_the_cell": {"Ge": 39, "S": 22, "Sb": 12, "Se": 27}, "structure": {"method": "A learned potential's quench, last relaxed in r²SCAN+rVV10 by our DFT code.", "cubic_cell_side_angstrom": 13.738, "positions_angstrom": {"Ge": [[12.04, 9.66, 7.59], [3.51, 0.96, 8.85], [6.5, 4.77, 12.52], [7.67, 11.29, 12.6], [8.98, 12.83, 4.3], [5.5, 7.01, 12.85], [4.87, 11.01, 3.86], [5.62, 11.02, 0.35], [1.54, 11.65, 10.23], [6.23, 0.43, 12.16], [10.76, 6.22, 7.03], [0.15, 5.51, 0.82], [10.24, 6.12, 10.66], [8.58, 13.71, 7.61], [7.21, 10.17, 5.95], [12.18, 4.4, 10.31], [0.17, 0.13, 1.54], [8.89, 7.94, 4.13], [6.44, 2.35, 6.87], [1.5, 3.01, 10.94], [12.2, 2.63, 2.92], [3.02, 6.56, 12.26], [2.42, 11.99, 12.64], [12.77, 10.96, 13.47], [5.29, 5.8, 2.61], [0.9, 3.07, 3.13], [7.01, 8.34, 0.92], [4.76, 5.15, 5.69], [1.14, 1.64, 8.96], [3.36, 8.47, 5.31], [1.14, 8.22, 12.02], [8.35, 1.09, 13.11], [2.2, 13.25, 4.09], [2.53, 5.07, 3.37], [7.54, 6.66, 7.6], [9.03, 4.53, 12.25], [13.01, 6.37, 4.89], [7.94, 2.69, 1.24], [4.68, 1.77, 10.87]], "S": [[7.71, 1.39, 3.08], [10.29, 8.25, 8.02], [8.78, 6.11, 5.61], [1.14, 10.03, 13.54], [11.44, 10.65, 1.41], [9.19, 12.77, 13.58], [4.18, 10.25, 12.22], [4.77, 10.4, 6.06], [1.52, 12.25, 2.17], [13.35, 3.47, 12.01], [1.57, 1.56, 4.74], [5.38, 7.16, 4.94], [2.38, 5.21, 0.18], [7.29, 12.65, 6.07], [7.69, 6.6, 2.42], [1.34, 1.98, 1.22], [5.55, 3.88, 4.03], [5.35, 3.92, 10.66], [7.39, 1.46, 8.75], [2.55, 5.09, 5.79], [6.89, 12.49, 10.83], [5.95, 4.66, 7.52]], "Sb": [[0.95, 9.11, 9.47], [0.0, 3.36, 7.25], [11.02, 11.06, 5.43], [8.28, 3.02, 4.86], [12.75, 9.75, 3.49], [8.84, 9.15, 11.33], [2.83, 5.08, 9.9], [11.12, 13.04, 10.74], [12.86, 13.24, 5.98], [5.11, 10.18, 9.89], [13.43, 13.14, 8.99], [9.81, 4.59, 1.11]], "Se": [[1.31, 11.81, 5.74], [4.17, 1.61, 6.71], [9.16, 5.02, 8.65], [9.74, 11.98, 8.72], [9.94, 1.06, 5.98], [11.8, 10.5, 11.32], [13.27, 13.29, 13.07], [0.98, 6.94, 2.96], [9.16, 7.91, 13.54], [7.18, 10.6, 3.44], [3.39, 8.43, 8.89], [11.66, 2.65, 8.67], [12.97, 7.14, 12.9], [6.52, 7.82, 10.74], [11.32, 2.5, 0.72], [11.3, 7.51, 3.31], [12.13, 0.17, 3.15], [3.38, 9.47, 2.95], [4.53, 13.34, 3.79], [9.52, 2.29, 11.43], [10.95, 3.92, 4.35], [3.44, 12.24, 8.82], [5.1, 13.44, 0.34], [2.85, 1.66, 12.35], [0.19, 5.52, 8.87], [13.66, 8.47, 6.09], [5.72, 3.52, 0.7]]}}, "density": {"method": "The volume that VASP's r²SCAN+rVV10 gave after the learned potential's quench.", "known_error": "It was about 4% under the measured density in 32 chalcogenide glasses and films.", "g_per_cm3": 4.57}, "thermal_conductivity": {"method": "Calculated by the harmonic theory of Allen and Feldman, in r²SCAN+rVV10 without spin, by our plane-wave PAW DFT code. That relaxed the cell's atoms again at its volume, to 0.003 eV/Å, and found its force constants by perturbation theory, at 300 eV and Γ. They were interpolated to 4×4×4 wavevectors, with the long-ranged forces of the Born charges. A mode's diffusivity sums its couplings to the others by the heat flux, and we gave that sum's delta function a Gaussian's standard deviation of 0.47 meV, which is four spacings of the lower half of the modes. The modes have Bose–Einstein statistics, and the structure is frozen at every temperature. Anharmonicity, the long free paths of sound waves, any electrons' heat and a film's interfaces are left out.", "known_error": "It usually reads low, and it failed its check on changes. For about 35 chalcogenide glasses and films at room temperature, it gave a median of about 0.75 of the measured value, and 0.6 to 1.15 for eight in ten. Most bulk selenides read about 0.7, as did Ge₂Sb₂Te₅, the best-measured film, while one laboratory's films and two Te-rich glasses mostly read high. It followed the changes among bulk Ge–Ga–Se glasses, but among like tellurides it did worse than assuming none. Other temperatures are unchecked, and many such glasses soften or crystallise below 600 K.", "at_300_k_w_per_m_k": 0.187, "along_x_y_and_z_at_300_k_w_per_m_k": [0.199, 0.194, 0.168], "by_temperature_w_per_m_k": {"100 K": 0.164, "150 K": 0.177, "200 K": 0.182, "250 K": 0.185, "300 K": 0.187, "400 K": 0.189, "500 K": 0.189, "600 K": 0.19}}, "dielectric_response": {"method": "Perturbation theory in r²SCAN+rVV10 by our DFT code, on one shifted k-point, with the ions' part from the harmonic modes at Γ. One soft mode can dominate that part in a cell.", "known_error": "These weren't checked against measurements, and defect levels in a quenched cell's gap can inflate them. In 99 chalcogenide cells the electronic constant was a median 6% above that of a method in VASP, and the static one 9%. In this cell, the program warned that the k-points may be too few for this response.", "electronic_dielectric_constant": 11.1, "static_dielectric_constant": 21.1, "mean_born_charges_e": {"Ge": 1.98, "S": -2.12, "Sb": 1.96, "Se": -2.0}}, "run_times": ["r²SCAN+rVV10 relaxation, perturbation theory with a field and Allen–Feldman sums in our DFT code (100 atoms): 859 s on 16 vCPUs (AMD EPYC)."]}